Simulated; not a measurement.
{"formula": "Sr3Al4", "space_group": "Immm", "property": "plasma frequency and Fermi velocity", "method": {"name": "r²SCAN", "program": "The DFT code and BoltzTraP2 26.3.1", "known_error": "In our tests on 28 metals, its plasma frequencies missed the measured ones by 13% in the median and were mostly too high, most of all in the magnets Fe and FeSn, at 1.7 and 2.6 times the measured."}, "notes": ["BoltzTraP2 interpolated the bands from 192 irreducible k-points. The sums over the Fermi surface are at 300 K, without spin–orbit coupling. The plasma frequency is Drude's, unscreened. All electrons are taken to have one mean free path λ, which isn't calculated. Correlations that make electrons heavier are left out."], "structure": {"cell": {"a": 4.531, "b": 4.856, "c": 19.995}, "sites": [["Sr", "2a", 0, 0, 0], ["Sr", "4j", 0.5, 0, 0.184], ["Al", "4i", 0, 0, 0.4345], ["Al", "4j", 0.5, 0, 0.3679]], "relaxed_in": "r²SCAN", "starting_structure": "a calculated one from the Alexandria database"}, "values": {"plasma_frequency_eV": 2.64, "rms_fermi_velocity_1e5_m_per_s": 3.9, "resistivity_times_mean_free_path_1e-16_ohm_m2": 28.8, "lowest_plasma_frequency_eV": 1.99, "highest_plasma_frequency_eV": 2.98, "resistivity_times_mean_free_path_along_best_axis_1e-16_ohm_m2": 23.9, "resistivity_times_mean_free_path_along_worst_axis_1e-16_ohm_m2": 48.5}, "ground_state": {"method": "r²SCAN", "program": "dft", "energy_above_hull_meV_per_atom": 48, "magnetic_order": "none"}, "notes_on_the_results": {"notes": ["The plasma frequency is 2.98 eV along b, 2.84 along a and 1.99 along c, with a root mean square of 2.64. On their own k-mesh, these sums have 0.55 states per eV and atom at the Fermi level.", "The resistivity times λ is 23.9 × 10⁻¹⁶ Ω m² along b, 24.0 along a and 48.5 along c, with a harmonic mean of 28.8."]}, "run_times": {"this_property": ["r²SCAN single point with band energies (7 atoms, 200 k-points, bands at 73 k-points): 13 s on 4 vCPUs (AMD EPYC).", "r²SCAN single point with band energies, 2 runs (7 atoms, 200 k-points): 8 s (bands at 192 k-points) and 9 s (bands at 320 k-points) on 16 vCPUs (AMD EPYC).", "BoltzTraP2, band interpolation and Boltzmann transport, 2 runs (7 atoms, 7 bands): 4 s (73 irreducible k-points) and 5 s (192 irreducible k-points) on 4 vCPUs (Intel Xeon).", "Together these used 6.0 vCPU-minutes."]}}